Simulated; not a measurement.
{"formula": "CuBSe2", "space_group": "I-42d", "property": "core-level binding energy in X-ray photoemission", "of": {"line": "Se 3d5/2"}, "method": {"name": "HSE06 without the valence electrons' spin–orbit coupling, with a core electron taken out of one atom in a supercell of 64 atoms, and the valence electrons relaxed (ΔSCF)", "program": "dft", "known_error": "In our tests without moments, this calculation in HSE06 put 15 measured lines of elements past Ti too low by 0.4 to 2.8 eV, so only differences between one element's crystals should be set against measurements."}, "notes": ["The hole leaves the supercell charged. The DFT code adds 0.23 eV for its periodic images, with the electrons' permittivity of 8.7 to 8.9 that it gives in r²SCAN.", "Counted from the valence band's top, an energy tells as much of that top as of the atom's charge, and a spectrum that is counted from the Fermi level would lie higher.", "The energies are the calculation's own, with no measured line to set their scale. In the supercell, the DFT code's search for a lower state of the electrons was off. Satellites, vibrations and surfaces are left out.", "The remaining notes are on the crystal's structure and ground state.", "r²SCAN puts Cu's and Ag's filled d levels too high, so such a compound's gap is typically 0.6 to 1.1 eV too narrow, and can close."], "structure": {"cell": {"a": 5.287, "c": 9.67}, "sites": [["Cu", "4a", 0, 0, 0], ["B", "4b", 0, 0, 0.5], ["Se", "8d", 0.2963, 0.25, 0.125]], "relaxed_in": "r²SCAN", "starting_structure": "a calculated one from the Materials Project"}, "values": {"binding_energy_from_the_valence_band_top_eV": 54.04, "counted_from": "the valence band's top"}, "ground_state": {"method": "r²SCAN", "program": "dft", "energy_above_hull_meV_per_atom": 42, "magnetic_order": "none"}, "notes_on_the_results": {"notes": ["The same calculation in plain r²SCAN gives 55.54 eV. Part of that difference is the core's own, and alike in all of the element's crystals."]}, "run_times": {"this_property": ["HSE06 single point (8 atoms, 4×4×4 k-mesh): 13 s on 16 vCPUs (AMD EPYC).", "r²SCAN DFPT permittivity and Born charges with their ground state (8 atoms, 128 k-points, 128-point k-mesh for the density and further k-points of its own for the field's response): 36 s on 4 vCPUs (AMD EPYC).", "pydefect, image-charge correction: 2 s on 4 vCPUs (AMD EPYC).", "HSE06 ΔSCF core-level binding energy from a ground state and a spin-polarised core-hole run (64 atoms, 2×2×2 k-mesh): 23 min on 32 vCPUs (AMD EPYC).", "r²SCAN single point (8 atoms, 4×4×4 k-mesh): 8 s on 4 vCPUs (AMD EPYC).", "r²SCAN ΔSCF core-level binding energy from a ground state and a spin-polarised core-hole run (64 atoms, 2×2×2 k-mesh): 2.0 min on 16 vCPUs (AMD EPYC).", "Together these used 13 vCPU-hours."]}}